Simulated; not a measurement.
{"formula": "Y2Ag2TeSe3", "space_group": "Cm", "property": "Seebeck coefficient against doping and temperature", "of": {"carriers": "holes"}, "method": {"name": "Boltzmann equation at a constant relaxation time, on r²SCAN's bands with spin–orbit coupling and without rVV10", "program": "The DFT code and BoltzTraP2 26.3.1", "known_error": "In our only tests with gaps over 1 eV in r²SCAN, on three oxides and TiCoSb, whose gaps reach 2.2 eV, it fell short of all 14 measured coefficients, typically by a third."}, "notes": ["BoltzTraP2 interpolated the bands from 244 k-points that symmetry leaves distinct, and misses further points near the edges by about 1 meV.", "Each mass is that of one parabolic band with as many holes and the same conductivity or Seebeck coefficient.", "The values without an axis are for grains of all orientations side by side. In so low a symmetry the axes are the conductivity's principal ones, which are found anew at each doping and temperature.", "While one sign of carrier conducts, the coefficient depends on how the relaxation time changes with energy, and not on its length. The second set of values has scattering in proportion to the density of states, which in doped crystals missed measurements by more, nearly always falling short, and sometimes had the wrong sign.", "Doping only moves the Fermi level in the static crystal's bands, which is crude at 10²¹ per cm³. Phonon drag and polarons are left out, and whether the crystal can be so doped or so heated isn't calculated.", "The remaining notes are on the crystal's structure and ground state.", "r²SCAN+rVV10 puts Cu's and Ag's filled d levels too high, so such a compound's gap is typically 0.6 to 1.1 eV too narrow, and can close."], "structure": {"cell": {"a": 9.904, "b": 9.467, "c": 4.334, "beta": 90.99}, "sites": [["Ag", "4b", 0, 0.2491, 0], ["Y", "2a", 0.2572, 0, 0.236], ["Y", "2a", 0.7337, 0, 0.8144], ["Te", "2a", 0.9522, 0, 0.3224], ["Se", "2a", 0.5438, 0, 0.2957], ["Se", "4b", 0.2483, 0.2007, 0.7461]], "relaxed_in": "r²SCAN+rVV10", "starting_structure": "a calculated one from the Open Quantum Materials Database"}, "values": {"net_doping_per_cm3": [1e+18, 1e+19, 1e+20, 1e+21], "seebeck_coefficient_microvolt_per_K": {"300 K": [392, 203, 68, 40], "600 K": [490, 295, 129, 77], "900 K": [555, 365, 190, 110]}, "seebeck_coefficient_with_scattering_by_density_of_states_microvolt_per_K": {"300 K": [336, 152, 31, -26], "600 K": [426, 232, 68, -29], "900 K": [477, 285, 105, -16]}, "seebeck_coefficient_by_axis_microvolt_per_K": {"best conducting": {"300 K": [394, 205, 70, 39], "600 K": [493, 299, 132, 73], "900 K": [558, 368, 192, 105]}, "second": {"300 K": [388, 199, 64, 38], "600 K": [484, 290, 125, 86], "900 K": [554, 361, 188, 121]}, "third": {"300 K": [394, 205, 68, 43], "600 K": [491, 297, 129, 74], "900 K": [551, 365, 189, 106]}}, "conductivity_over_relaxation_time_1e18_per_ohm_m_s": {"300 K": [0.058, 0.56, 4.8, 28], "600 K": [0.051, 0.5, 4.5, 27], "900 K": [0.045, 0.44, 4.0, 25]}, "conductivity_over_relaxation_time_by_axis_1e18_per_ohm_m_s": {"best conducting": {"300 K": [0.065, 0.64, 5.6, 35], "600 K": [0.059, 0.58, 5.3, 33], "900 K": [0.052, 0.51, 4.7, 30]}, "second": {"300 K": [0.058, 0.56, 4.5, 25], "600 K": [0.049, 0.48, 4.1, 24], "900 K": [0.042, 0.41, 3.6, 24]}, "third": {"300 K": [0.051, 0.5, 4.3, 25], "600 K": [0.046, 0.45, 4.0, 24], "900 K": [0.04, 0.39, 3.6, 22]}}, "undoped_seebeck_coefficient_microvolt_per_K": {"600 K": -13, "900 K": -37}, "undoped_seebeck_coefficient_with_scattering_by_density_of_states_microvolt_per_K": {"600 K": 128, "900 K": 91}, "undoped_seebeck_coefficient_by_axis_microvolt_per_K": {"best conducting": {"600 K": -241, "900 K": -232}, "second": {"600 K": -54, "900 K": -31}, "third": {"600 K": 481, "900 K": 365}}, "undoped_conductivity_over_relaxation_time_1e18_per_ohm_m_s": {"600 K": 8.7e-05, "900 K": 0.0053}, "undoped_conductivity_over_relaxation_time_by_axis_1e18_per_ohm_m_s": {"best conducting": {"600 K": 0.00011, "900 K": 0.007}, "second": {"600 K": 9.4e-05, "900 K": 0.0056}, "third": {"600 K": 5.8e-05, "900 K": 0.0033}}, "undoped_carriers_of_each_sign_per_cm3": {"600 K": 850000000000000.0, "900 K": 5.8e+16}, "fermi_level_below_the_valence_band_top_eV": {"300 K": [-0.05, 0.02, 0.15, 0.47], "600 K": [-0.17, -0.04, 0.13, 0.44], "900 K": [-0.31, -0.12, 0.09, 0.4]}, "conductivity_mass_in_electron_masses": {"300 K": [0.49, 0.5, 0.59, 1.0], "600 K": [0.55, 0.56, 0.63, 1.0], "900 K": [0.63, 0.64, 0.71, 1.1]}, "seebeck_mass_in_electron_masses": {"300 K": [0.45, 0.46, 0.5, 1.3], "600 K": [0.49, 0.49, 0.53, 1.3], "900 K": [0.56, 0.57, 0.63, 1.4]}, "highest_power_factor_over_relaxation_time_1e10_W_per_m_K2_s": {"300 K": 4.4, "600 K": 16, "900 K": 31}, "doping_at_that_power_factor_per_cm3": {"300 K": 1e+21, "600 K": 1e+21, "900 K": 1e+21}, "seebeck_coefficient_at_that_power_factor_microvolt_per_K": {"300 K": 40, "600 K": 77, "900 K": 110}, "with_a_coefficient_of_at_least_100_microvolt_per_K": {"highest_power_factor_over_relaxation_time_1e10_W_per_m_K2_s": {"300 K": 2.6, "600 K": 7.5}, "doping_at_that_power_factor_per_cm3": {"300 K": 3e+19, "600 K": 1e+20}, "seebeck_coefficient_at_that_power_factor_microvolt_per_K": {"300 K": 136, "600 K": 117}}, "gap_of_these_bands_eV": 1.07}, "ground_state": {"method": "r²SCAN+rVV10", "program": "dft", "energy_above_hull_meV_per_atom": 65, "magnetic_order": "none"}, "notes_on_the_results": {"notes": ["The bands have a gap of 1.07 eV, against a gap of 1.10 eV without spin–orbit coupling.", "Within 0.3 eV of their top, the valence bands have maxima at Γ (one valley).", "The undoped values hang on the gap, and the coefficient above all on the assumption that electrons and holes have the same relaxation time. At 600 and 900 K the two sets disagree even in its sign, so the bands alone don't settle it. At 600 and 900 K they hold only for a perfect crystal, since a real one's defects can outnumber so few carriers. At 300 K the gap is too wide for the sums to give them.", "The highest power factor is sought among the dopings of 10¹⁷ to 10²¹ per cm³ that give the coefficient the carriers' own sign, and leave the Fermi level within 0.5 eV of the gap. At 300, 600 and 900 K it is still rising at one of those limits. At 300 and 600 K its coefficient is under 100 μV/K in size, so the carriers' own conduction of heat would leave a poor thermoelectric."]}, "run_times": {"this_property": ["r²SCAN single point, 2 runs (8 atoms): 8 s (48 k-points) and 18 s (192 k-points) on 4 vCPUs (AMD EPYC).", "r²SCAN single point with band energies, 2 runs (8 atoms, 48 k-points): 10 s (bands at 5 k-points) and 24 s (bands at 96 k-points) on 4 vCPUs (AMD EPYC).", "r²SCAN+SOC single point with band energies, 3 runs (8 atoms, 48 k-points): from 38 s (bands at 64 k-points) to 49 s (bands at 113 k-points) on 16 vCPUs (Intel Xeon), summing to 2.1 min.", "BoltzTraP2, band interpolation and Boltzmann transport (8 atoms, 16 bands, 244 irreducible k-points): 11 s on 4 vCPUs (Intel Xeon).", "BoltzTraP2, band interpolation and search for valleys (8 atoms, 16 bands, 244 irreducible k-points): 4 s on 4 vCPUs (Intel Xeon).", "Together these used 39 vCPU-minutes."]}}